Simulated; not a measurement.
{"formula": "Bi6HfO8(PO4)2", "space_group": "C2", "property": "point defect", "of": {"defect": "O vacancy", "site": ["O", "2b", 0, 0.7638, 0.5]}, "method": {"name": "DD-RSH-CAM supercell at one k-point, with the atoms held where r²SCAN left them after a search in PBEsol, and corrected for its size", "program": "VASP 6.6.1, with our DFT code for the band gap and the permittivities, and pydefect 0.10.1 for the correction", "known_error": "Seven anion vacancies' levels were 0.2 eV from measured ones on average."}, "notes": ["The remaining notes are on the crystal's structure and ground state.", "With spin–orbit coupling a gap in r²SCAN is usually too narrow, so it needn't be nearer the real one than the gap without."], "caution": "Some of these results are doubtful; see the notes after them.", "values": {"host_band_gap_eV": 4.97, "stable_charges": [2, 0], "further_charges_may_be_stable": true, "transition_levels": [{"charges": "+2/0", "above_valence_band_eV": 3.38, "below_conduction_band_eV": 1.59}]}, "structure": {"cell": {"a": 15.581, "b": 5.458, "c": 11.429, "beta": 132.78}, "sites": [["Bi", "4c", 0.0089, 0, 0.3503], ["Bi", "4c", 0.1654, 0.4974, 0.6786], ["Bi", "4c", 0.1799, 0.5556, 0.0174], ["Hf", "2a", 0, 0.9827, 0], ["P", "4c", 0.1326, 0.4794, 0.2774], ["O", "2b", 0, 0.2493, 0.5], ["O", "2b", 0, 0.7638, 0.5], ["O", "4c", 0.0507, 0.6972, 0.166], ["O", "4c", 0.0683, 0.2427, 0.172], ["O", "4c", 0.1383, 0.4644, 0.4144], ["O", "4c", 0.1465, 0.7367, 0.8189], ["O", "4c", 0.1474, 0.2304, 0.8142], ["O", "4c", 0.1529, 0.9294, 0.058], ["O", "4c", 0.2486, 0.5017, 0.318]], "relaxed_in": "r²SCAN", "starting_structure": "a guess, made by putting other elements into another crystal's structure, and relaxing or resizing it with learned potentials"}, "ground_state": {"method": "r²SCAN", "program": "our DFT code", "energy_above_hull_meV_per_atom": 0, "magnetic_order": "none"}, "notes_on_the_results": {"notes": ["Charges from +2 to 0 were calculated, in a supercell of 75 atoms whose images lie 11.3 Å apart. There, at one mean-value k-point, away from Γ, VASP relaxed eight defect structures with PBEsol, and then, with r²SCAN, the best at each charge that the defect held. A relaxation stops, often at its first step in the second functional, once it is predicted to gain under 4 meV more in the first or 8 meV in the second, and that gain is counted. One that runs out of steps may have up to 50 meV left. The size correction (after Kumagai and Oba) uses a static permittivity of 19 to 47 by axis. Of three sites it is on the one that is lowest at a charge of +2, by 0.80 and 2.51 eV in PBEsol. Its other charges were started only there, and on another site its levels may differ. Of the nine sites that O has, only three were calculated.", "VASP then ran DD-RSH-CAM on three of the defect's structures and on the perfect cell, with the atoms held. Those are the states that were stable in r²SCAN or might become so, and the hybrid hasn't tested any other charge. The valence-band top is the perfect cell's highest level, moved by r²SCAN's step from its k-point to the true top, and the gap of 5.0 eV is DD-RSH-CAM's by our DFT code. These values leave out spin–orbit coupling, which narrows the ground state's gap by 0.35 eV. DD-RSH-CAM's share of exact exchange falls from 100% at short range to 22% at long range, which is the inverse of the crystal's electronic permittivity, and is half way between at 0.4 Å. Where a band edge is made of d levels whose shell isn't full, DD-RSH-CAM's gap can be far too wide: by 1 to 3 eV in the monoxides from MnO to NiO (Liu et al., 2020, J. Phys.: Condens. Matter 32, 015502). In our tests it is 0.7 eV too wide in TiO₂, whose shell is empty, and in LiCoO₂, whose cobalt has no moment, it is 6.5 eV where HSE06 gives 4.2.", "As the Fermi level rises through the gap, the defect's charge goes from +2 to 0. (+2/0) lies 3.38 eV above the valence-band top and 1.59 eV below the conduction-band bottom. It takes more than one electron at once (negative U), and there the charge +1 lies 0.34 eV higher. No negative state was found to be stable in the gap.", "Counting from the valence-band top, the study from r²SCAN's energies, in HSE06's gap of 4.1 eV, has (+2/0) at 2.76 eV. That puts (+2/0) 1.36 eV below HSE06's conduction-band bottom.", "At a charge of +2, its 4 nearest Bi (at first 2.22 to 2.40 Å away) move by 0.1 to 0.3 Å outwards, and its 3 nearest O (at first 2.65 to 2.69 Å away) move about 0.25 Å inwards. At a charge of 0, its 4 nearest Bi (at first 2.22 to 2.40 Å away) move by up to 0.1 Å outwards and 0.2 Å inwards, and its 3 nearest O (at first 2.65 to 2.69 Å away) move about 0.05 Å outwards.", "No run was made at a negative charge, since the search stops where PBEsol shows no level of the defect's own for more electrons, so such a state isn't ruled out.", "The remaining notes are on the crystal's structure and ground state.", "Without spin–orbit coupling, a wide gap in r²SCAN of an oxide of Bi is typically within about 10% of the measured edge of absorption."]}, "run_times": {"this_property": ["Our DFT code, r²SCAN DFPT permittivity and Born charges with their ground state (25 atoms, 24 k-points, further k-points of its own for the field's response): 23 s on 16 vCPUs (AMD EPYC).", "Our DFT code, RPA@r²SCAN dielectric matrix at one q-point with its ground state (25 atoms, 3 k-points, 1,488 empty bands, 150 eV screening cutoff): 75 s on 16 vCPUs (AMD EPYC).", "Our DFT code, DD-RSH-CAM single point (25 atoms, 24 k-points): 2.0 min on 16 vCPUs (AMD EPYC).", "Our DFT code, DD-RSH-CAM's screened stand-in single point with band energies (25 atoms, 24 k-points, bands at 1 k-point): 3.0 min on 16 vCPUs (AMD EPYC).", "Our DFT code, r²SCAN single point (25 atoms, 24 k-points): 18 s on 4 vCPUs (AMD EPYC).", "Our DFT code, HSE06 single point with band energies (25 atoms, 24 k-points, bands at 1 k-point): 2.7 min on 16 vCPUs (AMD EPYC).", "Our DFT code, r²SCAN single point with band energies (25 atoms, 72 k-points, bands at 4 k-points): 15 s on 16 vCPUs (AMD EPYC).", "Our DFT code, r²SCAN DFPT Γ-point phonons, permittivity and Born charges with their ground state (25 atoms, 24 k-points, further k-points of its own for the field's response): 1.8 min on 16 vCPUs (AMD EPYC).", "Our DFT code, r²SCAN DFPT Γ-point phonons with their ground state (25 atoms, 120 k-points): 4.3 min on 16 vCPUs (AMD EPYC).", "pydefect, finite-size charge corrections, 10 runs: 2 to 3 s each on 4 vCPUs, summing to 23 s.", "Its runs, timed or not, include those on the perfect crystal, and the semilocal search for the defect's structures."]}}